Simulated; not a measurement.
{"formula": "Sc7Au2S2", "space_group": "Imm2", "property": "relaxed structure and formation energy", "method": {"name": "r²SCAN", "program": "our DFT code", "known_error": "On alloys and other crystals with few anions or none in our tests, it missed measured formation enthalpies by 0.05 eV per atom and volumes by 1.5% on average. Its competing phases and elements may have used any of our builds. Put on one zero, their energies agreed within 0.13 meV per atom in nine of ten, but about one magnetic run in fifty ended in another state."}, "notes": ["A learned potential took the relaxation's first steps, and DFT finished it. No distortion of lower symmetry was looked for, except any that an order of spins or orbitals brings, so the crystal may be unstable against one.", "The values with spin–orbit coupling rest on a further run, with no atom moved and the spins started along c. All the others leave it out. In our tests on six compounds, our DFT code and VASP differed by 0.01 eV per atom on average in the coupling's effect on the formation energy.", "The hull is built from a list of measured and predicted phases of these elements, in the same method. Most of those were relaxed by a learned potential and then loosely by DFT, which in a few left the potential's cell as it was.", "In our tests the cohesive energies of 22 transition metals missed by 0.4 eV per atom on average, and a compound carries its elements' errors in proportion.", "The states at the Fermi level are averaged over about 0.1 eV.", "A label such as Sc1 counts that element's sites, in the structure's order.", "The formation energy is relative to hcp Sc (ferromagnetic in r²SCAN, unlike the real metal; the moments lower that metal by about 40 meV per Sc atom), fcc Au and orthorhombic S₈.", "Our list of phases has no other structure of this formula, so none was compared.", "r²SCAN can give a metal moments that are too large, or that the real one lacks, and can choose the wrong order."], "values": {"formation_energy_eV_per_atom": -1.092, "energy_above_hull_meV_per_atom": 70, "cohesive_energy_eV_per_atom": 4.81, "band_gap_eV": 0.0, "states_at_fermi_level_per_eV_per_atom": 0.59, "unenhanced_sommerfeld_coefficient_mJ_per_K2_per_mol_of_atoms": 1.39, "density_g_per_cm3": 5.76, "volume_Å3_per_atom": 20.24, "magnetic_order": "ferromagnetic", "kind_of_order_is_decided_in_this_method": true, "net_moment_μB_per_formula_unit": 2.43, "formation_energy_with_spin_orbit_eV_per_atom": -1.115, "band_gap_with_spin_orbit_eV": 0.0, "states_at_fermi_level_with_spin_orbit_per_eV_per_atom": 0.61, "dimensions_of_bonding": 3, "is_polar": true, "nearest_neighbours_Å": {"Sc–S": 2.67, "Sc–Au": 2.69}, "neighbours": {"Sc1": "3 S (2 at 2.81 and 1 at 3.04 Å), 10 Sc (4 at 3.25, 4 at 3.42 and 2 at 3.68 Å) and 2 Au at 3.35 Å", "Sc2": "3 S (1 at 2.68 and 2 at 2.75 Å), 2 Au at 2.82 Å and 8 Sc at 3.04 to 3.68 Å", "Sc3": "3 Au (2 at 2.69 and 1 at 2.84 Å), 1 S at 2.70 Å and 10 Sc at 3.21 to 3.68 Å", "Sc4": "2 S at 2.67 Å, 3 Au (2 at 2.82 and 1 at 3.41 Å) and 10 Sc at 3.39 to 3.68 Å", "Au": "9 Sc (7 at 2.69 to 2.84 and 2 at 3.35 to 3.41 Å)", "S1": "7 Sc (4 at 2.67, 2 at 2.68 and 1 at 3.04 Å)", "S2": "8 Sc (2 at 2.70, 4 at 2.75 and 2 at 2.81 Å)"}, "shortest_distances_of_other_pairs_Å": {"Au–Au": 3.68}, "lowest_mixture_of_other_formulas": [{"formula": "Sc2Au", "space_group": "Pnma", "share_of_atoms": 0.545, "formation_energy_eV_per_atom": -0.715, "structure_is_from": "the Materials Project"}, {"formula": "ScS", "space_group": "P6_3/mmc", "share_of_atoms": 0.364, "formation_energy_eV_per_atom": -2.123, "structure_is_by_analogy": true}, {"formula": "Sc", "share_of_atoms": 0.091}], "energy_above_that_mixture_meV_per_atom": 70}, "structure": {"cell": {"a": 3.68, "b": 13.841, "c": 8.745}, "sites": [["Sc", "2a", 0, 0, 0], ["Sc", "4d", 0, 0.1098, 0.4], ["Sc", "4d", 0, 0.3214, 0.6195], ["Sc", "4d", 0, 0.3719, 0.2403], ["Au", "4d", 0, 0.236, 0.9147], ["S", "2a", 0, 0, 0.6526], ["S", "2b", 0, 0.5, 0.743]], "relaxed_in": "r²SCAN", "before_relaxation": {"source": "a guess, made by putting other elements into a structure that a learned potential had relaxed, and scaling its cell", "space_group": "Imm2", "cell": {"a": 3.677, "b": 13.968, "c": 8.803}, "sites": [["Sc", "2a", 0, 0, 0], ["Sc", "4d", 0, 0.1158, 0.4066], ["Sc", "4d", 0, 0.3195, 0.6223], ["Sc", "4d", 0, 0.3677, 0.2471], ["Au", "4d", 0, 0.237, 0.921], ["S", "2a", 0, 0, 0.6557], ["S", "2b", 0, 0.5, 0.7506]]}}, "notes_on_the_results": {"notes": ["Through its 1 to 3 S, each Sc shares a face with 0 to 1 Sc, edges with 0 to 2 Sc, and corners with 7 to 16 Sc (Sc–S–Sc 72 to 147°). That count leaves out Au."]}, "run_times": {"relaxation_and_ground_state": ["The learned potential PET-MAD, first guess at the structure, which DFT may not use (11 atoms): 11 s on 4 vCPUs (AMD EPYC).", "Our DFT code, r²SCAN single point, 6 runs (11 atoms): from 14 s (144 k-points, light settings) to 44 s (144 k-points, spin-polarised, light settings) on 4 vCPUs (AMD EPYC), summing to 3.0 min.", "Our DFT code, r²SCAN single point, 10 runs (spin-polarised): from 17 s (11 atoms, 144 k-points, light settings) to 62 s (22 atoms, 216 k-points) on 16 vCPUs (AMD EPYC), summing to 7.4 min.", "Our DFT code, r²SCAN relaxation, 2 runs (spin-polarised): 33 s (11 atoms, 216 k-points, 5 steps) and 62 s (22 atoms, 84 k-points, 6 steps) on 16 vCPUs (AMD EPYC).", "Our DFT code, r²SCAN single point with band energies (11 atoms, 432 k-points, bands at 205 k-points, spin-polarised): 68 s on 16 vCPUs (AMD EPYC).", "Our DFT code, r²SCAN single point with density of states (11 atoms, 128 k-points, 1,024-point k-mesh for the density of states, spin-polarised): 25 s on 16 vCPUs (AMD EPYC).", "Our DFT code, r²SCAN+SOC single point with density of states (11 atoms, 128 k-points, 1,024-point k-mesh for the density of states): 1.7 min on 16 vCPUs (AMD EPYC).", "Together these used 3.5 vCPU-hours."]}}